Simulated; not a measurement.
{"formula": "Mg8IrGe2", "space_group": "C2/m", "property": "Bader charges", "method": {"name": "r²SCAN, with Bader's analysis of the density", "program": "our DFT code", "known_error": "In our tests on over 100 crystals, our DFT code's and VASP's mean charges of an element differed by 0.01 e in the median, and by about 0.3 e at most, in perchlorates, where our DFT code's match a calculation with all the electrons."}, "notes": ["Sites are numbered by element in the order of the structure's list, and are given only where an element's atoms differ by 0.05 e or more.", "A Bader charge is not an oxidation state: in a salt it's usually smaller, and in an alloy it also counts how the atoms share the space.", "Our own script averages the atoms' charges, and gives any maximum of the density on a bond between two like atoms of a non-metal or metalloid to those atoms.", "Electrons between the atoms, as in an electride, count as an atom's unless the density has a maximum there.", "The values leave out spin–orbit coupling."], "values": {"mean_charges_e": {"Mg": 1.48, "Ir": -5.53, "Ge": -3.15}, "charges_of_unlike_sites_e": {"Mg1": 1.43, "Mg2": 1.51, "Mg3": 1.48, "Mg4": 1.49}, "mean_basin_volumes_Å3": {"Mg": 7.4, "Ir": 60.7, "Ge": 46.4}}, "structure": {"cell": {"a": 15.661, "b": 4.45, "c": 6.666, "beta": 113.76}, "sites": [["Mg", "4i", 0.0957, 0, 0.4333], ["Mg", "4i", 0.1603, 0, 0.9383], ["Mg", "4i", 0.3183, 0, 0.7314], ["Mg", "4i", 0.4751, 0, 0.1964], ["Ir", "2a", 0, 0, 0], ["Ge", "4i", 0.321, 0, 0.3173]], "relaxed_in": "r²SCAN", "starting_structure": "a calculated one from the Alexandria database"}, "ground_state": {"method": "r²SCAN", "program": "our DFT code", "energy_above_hull_meV_per_atom": 82, "magnetic_order": "none"}, "run_times": {"this_property": ["Our DFT code, r²SCAN single point with Bader charges (11 atoms, 432 k-points): 12 s on 16 vCPUs (AMD EPYC)."]}}